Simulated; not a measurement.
{"material": "A free film of polar orthorhombic (Pca2₁) ZrO2 with (001) faces, 6 layers of cations thick, with its lattice free, bare", "series": ["A free film of polar orthorhombic (Pca2₁) ZrO2 with (001) faces, 6 layers of cations thick, bare. What changes is the strain.", "A free film of a compound in the phase polar orthorhombic (Pca2₁) with (001) faces, 6 layers of cations thick, with its lattice free, bare. What changes is the compound.", "A free film of ZrO2 with faces that come from the fluorite cube's {100}, 6 layers of cations thick, with its lattice free, bare. What changes is the phase and its face.", "A free film of polar orthorhombic (Pca2₁) ZrO2 with (001) faces, with its lattice free, bare. What changes is the thickness.", "A free film of polar orthorhombic (Pca2₁) ZrO2 with (001) faces, 6 layers of cations thick, with its lattice free. What changes is what cancels the polarisation's bound charge."], "method": "Plane-wave PAW DFT in VASP 6.6.1, with static nuclei and a 600 eV cutoff, on a neutral periodic film of Zr12O24 with 14 Å of vacuum and a dipole correction. It was cut from the crystal's r²SCAN+rVV10 structure (indexed on a cell of 5.273, 5.062 and 5.085 Å at 90.0°, 90.0° and 90.0°), with a face of 5.062 × 5.273 Å at 90.0°. Energies are on a 2×2 k-mesh that is shifted off Γ. Levels are on a 2×2 one with Γ, which can miss a band's edge, and so are HSE06's energies, as differences from r²SCAN+rVV10's. One-shot HSE06 is HSE06's energy and levels on r²SCAN+rVV10's orbitals, without self-consistency. There is no vibrational energy, substrate or electrode. It began as the film that was found at that lattice with the help of the learned potential PET-MAD, whose search is in its own record, and r²SCAN+rVV10 then relaxed its atoms and its face's cell, with steps from PET-MAD. Areas are those before that, and its bonds are compared with the crystal's with that strain undone. That ended out of its phase, so it also freed 1 other form from that lattice. This one ended lowest, and came from another start than the first. The energy gained by freeing the lattice counts from the lower of that start and the first. Every atom was free, with no symmetry. The other functionals' values are single points on that structure and on its crystal's. Quantum ESPRESSO's are from its version 7.5, on PseudoDojo's norm-conserving files at 90 Ry. By our own marks, a film keeps its phase if at most a twentieth of its middle layers' bonds break, as few are new, and as vectors they lie within 0.35 Å of the crystal's on average. A bond that moves by over 1.2 Å counts as broken.", "known_errors": ["r²SCAN+rVV10's bare surface energies, as means over Wulff shapes, against 17 measured on oxides, nearly all by calorimetry on powders: 28% off on average (our mark is 25%), and 7 are too large in size; the changes between them are 79% off (mark 50%), and 37 of 49 go the right way. This missed our marks. The measurements disagree too: monoclinic ZrO2 has 3.45 J/m² by its heat of solution (Radha et al., 2009), and 1.93 by that of adsorbing water (Drazin and Castro, 2015).", "r²SCAN+rVV10's shifts of the outer atoms, against 18 from diffraction on TiO2, Al2O3, MgO and ZnO: 64% off on average (our mark is 40%), and 12 are too large in size; 16 of 18 have the right sign. This missed our marks.", "The crystals' ionisation energies in HSE06, one-shot or self-consistent, against 9 from photoemission on oxides and GaN: 7% off on average (our mark is 10%), and 3 are too large in size; the changes between them are 71% off (mark 50%), and 24 of 27 go the right way. This missed our marks.", "A search with twice the effort, from another seed, found a lower form, by over 0.02 J/m², in 0 of 40 bare films that keep their phase. The largest gain was 0.00 J/m², or 0% of their mean surface energy.", "The records give the forms so found, but a film with no such start may have missed as much.", "In PBEsol, Quantum ESPRESSO's energies for each area differ from VASP's by 1.1% on average, in 82 of our bare films.", "On average over the 319 of our bare ZrO2 films that had both, one-shot HSE06 differs from self-consistent HSE06 by 0.2% in the energy for each area, +0.05 eV (+0.6%) in the ionisation energy and +0.12 eV (+2.4%) in the gap."], "doubts": ["Some of these results are doubtful; see the notes after them."], "thickness_at_the_crystal's_density_nm": 1.53, "r²SCAN+rVV10_phase": "Of the 42 bonds that its middle has as cut, it has broken 11, and it has made 5 new. As vectors they lie 0.83 Å from the crystal's. The coordination there is 6.5. So it has left its phase, as it was cut. Of the compound's crystals that we calculated, each turned and strained to fit, the nearest to its middle is tetragonal (P4₂/nmc), with the atoms a root-mean-square 0.46 Å off, and the next is cubic P-43m (the rhombohedral R3m phase before any strain), at 0.51 Å. That is no close fit.", "energies": {"about": "The film's energy over that of its crystal, for the area of its two faces, so it's their mean.", "excess_energy_J_per_m2": {"r²SCAN+rVV10": 1.221, "r²SCAN": 0.943, "PBEsol": 0.861, "LDA": 1.152, "one-shot HSE06": 0.761, "HSE06": 0.761, "PBEsol in Quantum ESPRESSO": 0.881, "spread_as_percent_of_the_main_value": 38}, "the_compound's_usual_phase": "monoclinic (P2₁/c)", "the_film's_energy_over_that_phase's_crystal_meV_per_cation": {"r²SCAN+rVV10": 373.9, "r²SCAN": 311.8, "PBEsol": 291.5, "LDA": 359.9, "one-shot HSE06": 273.6, "HSE06": 273.9}, "its_own_crystal's_part_of_that_meV_per_cation": {"r²SCAN+rVV10": 34.8, "r²SCAN": 50.0, "PBEsol": 52.3, "LDA": 40.1, "one-shot HSE06": 62.4, "HSE06": 62.7}}, "r²SCAN+rVV10_stress": {"principal_strains_percent": [6.48, -7.37], "energy_gained_by_freeing_the_lattice_meV_per_cation": 138.7}, "r²SCAN+rVV10_polarisation": {"the_crystal's_bound_charge_by_formal_charges": "0.91 e on each face of the cell (55 μC/cm²), positive on the bottom"}, "levels_eV": {"the_top's_vacuum_over_the_bottom's": {"r²SCAN+rVV10": -0.01, "r²SCAN": -0.01, "PBEsol": -0.01, "LDA": -0.01, "HSE06": -0.01}, "about_the_edges": "Against the vacuum beside each face. The film's own edges are its last filled and first empty levels, wherever in the film they lie.", "the_film's_own_edges": {"r²SCAN+rVV10": {"top": {"ionisation_energy": 8.26, "electron_affinity": 3.65}, "bottom": {"ionisation_energy": 8.27, "electron_affinity": 3.66}, "gap": 4.61}, "one-shot HSE06": {"top": {"ionisation_energy": 9.04, "electron_affinity": 3.18}, "bottom": {"ionisation_energy": 9.05, "electron_affinity": 3.18}, "gap": 5.86}, "HSE06": {"top": {"ionisation_energy": 9.02, "electron_affinity": 3.28}, "bottom": {"ionisation_energy": 9.03, "electron_affinity": 3.29}, "gap": 5.74}}}, "r²SCAN+rVV10_structure": {"about": "Coordinations are Hoppe's effective ones, with their weighted bond lengths. An anion's charge is Bader's, with its hydrogens'. A face's anions are those down to 1.2 Å under its outer layer of cations.", "space_group_within_0.05_A": "Pmn2_1", "its_cut_leaves_two_like_faces": false, "the_crystal": {"coordination": 6.8, "bond_A": 2.148, "bader_charge_e": 2.68, "anions": ["4 O on 3 cations at 2.12 Å, -1.33 e", "4 O on 4 cations at 2.19 Å, -1.35 e"]}, "layers_of_cations_from_the_top": {"coordination": [5.0, 6.2, 6.5, 6.5, 6.2, 5.0], "bond_A": [2.075, 2.119, 2.129, 2.129, 2.119, 2.075], "bader_charge_e": [2.62, 2.65, 2.66, 2.66, 2.65, 2.62]}, "spacings_between_them_A": [2.447, 2.867, 2.434, 2.867, 2.447], "their_changes_from_the_crystal's_percent": [-3.7, 12.8, -4.3, 12.8, -3.8], "each_face's_anions_and_any_foreign_ones_inside": {"top": ["2 O on 2 cations at 1.99 Å, -1.24 e", "2 O on 4 cations at 2.23 Å, -1.38 e"], "bottom": ["2 O on 2 cations at 1.99 Å, -1.24 e", "2 O on 4 cations at 2.23 Å, -1.38 e"]}, "cell_A": [[5.143, -0.337, 0.0], [-0.347, 5.142, 0.0], [0.0, 0.0, 29.1]], "fractional_positions": {"O": "0.4597 0.8040 0.7599; 0.9597 0.3040 0.7599; 0.9599 0.8039 0.6968; 0.4599 0.3039 0.6968; 0.9626 0.3013 0.6685; 0.4626 0.8013 0.6685; 0.5204 0.2436 0.6055; 0.0204 0.7436 0.6055; 0.5588 0.7053 0.5769; 0.0588 0.2053 0.5769; 0.1189 0.6452 0.5121; 0.6189 0.1452 0.5121; 0.1188 0.1452 0.4879; 0.6188 0.6452 0.4879; 0.5582 0.2059 0.4232; 0.0582 0.7059 0.4232; 0.5196 0.7443 0.3944; 0.0196 0.2443 0.3944; 0.9612 0.8024 0.3315; 0.4612 0.3024 0.3315; 0.9584 0.3050 0.3032; 0.4584 0.8050 0.3032; 0.9581 0.8052 0.2401; 0.4581 0.3052 0.2401", "Zr": "0.7098 0.0540 0.7244; 0.2098 0.5540 0.7244; 0.2075 0.0565 0.6403; 0.7075 0.5565 0.6403; 0.8731 0.8911 0.5418; 0.3731 0.3911 0.5418; 0.3730 0.8912 0.4582; 0.8730 0.3912 0.4582; 0.7063 0.0576 0.3597; 0.2063 0.5576 0.3597; 0.2082 0.0551 0.2756; 0.7082 0.5551 0.2756"}}, "notes_on_the_results": {"doubts": ["This film has left the phase that it was cut from, so its values are those of the lowest form that was found, and its energy for each area isn't that phase's surface energy. ", "It had left that phase before its lattice was freed."]}, "run_times": ["a search of the faces with the learned potential PET-MAD, 2 runs (36 atoms): 276 to 636 s each on 16 vCPUs (AMD EPYC, Intel Xeon).", "relaxations with the learned potential PET-MAD (36 atoms): 82 s on 8 vCPUs (AMD EPYC).", "a film's PBEsol single point in Quantum ESPRESSO (36 atoms): 643 s on 16 vCPUs (AMD EPYC).", "a crystal's PBEsol single point in Quantum ESPRESSO (12 atoms): 27 s on 8 vCPUs (Intel Xeon)."]}